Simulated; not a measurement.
{"formula": "PuCdPN", "space_group": "R-3m", "property": "Bader charges", "method": {"name": "r²SCAN, with Bader's analysis of the density", "program": "our DFT code", "known_error": "In our tests on over 100 crystals, our DFT code's and VASP's mean charges of an element differed by 0.01 e in the median, and by about 0.3 e at most, in perchlorates, where our DFT code's match a calculation with all the electrons."}, "notes": ["A Bader charge is not an oxidation state: in a salt it's usually smaller, and in an alloy it also counts how the atoms share the space.", "Our own script averages the atoms' charges, and gives any maximum of the density on a bond between two like atoms of a non-metal or metalloid to those atoms.", "Electrons between the atoms, as in an electride, count as an atom's unless the density has a maximum there.", "The values leave out spin–orbit coupling.", "The remaining notes are on the crystal's structure and ground state.", "A partly filled 5f shell has several states in r²SCAN, and a calculation can end in one that is up to 0.1 eV per atom above the lowest, with another gap and another ranking of the magnetic orders. In our tests, r²SCAN's volumes for metals with moments on plutonium ran from 6% too small to 10% too large.", "The ground state's moments on plutonium are the spins alone, without the orbital moments that spin–orbit coupling brings. The real moments on plutonium, and their order, may be quite different, and in many such metals they vanish.", "DFT can miss strong correlation in the 5f bands of plutonium, so the real states at the Fermi level may be quite different.", "r²SCAN can give a metal moments that are too large, or that the real one lacks, and can choose the wrong order."], "caution": "The crystal's structure or ground state is in some doubt; see the notes after the results.", "structure": {"cell": {"a": 4.073, "c": 31.084}, "sites": [["Pu", "6c", 0, 0, 0.1237], ["Cd", "6c", 0, 0, 0.3013], ["P", "6c", 0, 0, 0.3944], ["N", "6c", 0, 0, 0.1927]], "relaxed_in": "r²SCAN", "starting_structure": "a calculated one from the Alexandria database"}, "values": {"mean_charges_e": {"Pu": 2.0, "Cd": 0.55, "P": -1.07, "N": -1.49}, "mean_basin_volumes_Å3": {"Pu": 18.5, "Cd": 18.6, "P": 23.2, "N": 14.1}}, "ground_state": {"method": "r²SCAN", "program": "our DFT code", "energy_above_hull_meV_per_atom": 121, "magnetic_order": "antiferromagnetic"}, "notes_on_the_results": {"notes": ["The remaining notes are on the crystal's structure and ground state.", "Against the structure on which the magnetic orders were first compared, the lowest one's relaxation strains the crystal by up to 2.1% and shifts atoms by up to 0.05 Å.", "The ground state's bands, in r²SCAN, touch or overlap only slightly, and that functional can close a real gap."]}, "run_times": {"this_property": ["Our DFT code, r²SCAN single point with Bader charges (16 atoms, 361 k-points, spin-polarised): 33 s on 16 vCPUs (Intel Xeon)."]}}